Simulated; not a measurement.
{"molecule": "RuCpEt(CO)2", "what": "The cross section and rate for the ionisation of dicarbonyl(cyclopentadienyl)(ethyl)ruthenium by electrons, with its polarisability, in the gas", "formula": "C9H10O2Ru", "ligands": {"Cp": "cyclopentadienyl", "Et": "ethyl", "CO": "carbonyl"}, "about": "Each species is calculated as one molecule in vacuum, in its lowest form found. Molecules are chosen to fill series, and some have never been made.", "series": ["The ions of RuCp(CO)2X, in the gas", "The ions of RuCpEt(CO)ₙ, in the gas"], "method": {"structure": "The lowest form found of the neutral, a singlet, from starts that the learned potential OrbMol-v2 proposed. It was relaxed in ωB97X-D3(BJ), in PySCF.", "cross_section": "The binary-encounter-Bethe (BEB) model of Kim and Rudd (Phys. Rev. A 50, 3954), a formula with no fitted constant, on the binding and kinetic energies of Hartree–Fock orbitals from PySCF 2.15.1. Those are in def2-TZVP. The level with the largest share (73%) of the orbital that ωB97X-D3(BJ)'s ion lacks is moved to ωB97M-V's vertical ionisation energy, as is any that lies above that, and the others keep Hartree–Fock's energies, which are often too deep. The rates depend strongly on those levels, so they're rougher than the peak. It's the total over all the ions that a collision gives, but leaves out excitation followed by autoionisation. Orbitals of like energies are listed together. Atoms beyond Ne have that basis uncontracted, and SBKJC core potentials, after Huo and Kim (Chem. Phys. Lett. 319, 576). Ionisation from those cores is left out.", "on_G₀W₀'s_levels": "The same sum, on ωB97X-D3(BJ)'s orbitals in that basis, with their binding energies from PySCF's G₀W₀ (density-fitted, by analytic continuation), and with no level moved. Each estimates a band of the photoelectron spectrum, without spin–orbit coupling, though beyond about 20 eV a real band often breaks up into satellites. Levels that DFT puts deeper than 40 eV only keep DFT's energies, and are marked so. A level's make-up is Löwdin's, in the free atoms' orbitals.", "dipole_and_polarisability": "ωB97M-V without its VV10 term, in PySCF, with all electrons in x2c-TZVPPall and diffuse functions. The polarisability is the electronic part alone, from the dipole in small static fields."}, "checks_against_measurements": ["On 1 measured peak cross section of a transition metal's compound, BEB on Hartree–Fock's levels is off by 0.30 Å² (2.0%), but that is too few to judge. BEB on G₀W₀'s levels is off by 9.7%.", "The rates, and the cross sections away from the peak, aren't checked.", "On 23 measured first photoelectron bands of transition metals' compounds (mostly closed shells), G₀W₀ is off by a mean of 0.25 eV (2.6%) and at most 0.7 eV, which passes the limit of 5% that was set beforehand. Their deeper levels aren't checked.", "On 16 measured polarisabilities (of hydrides, halides, three metallocenes and OsO4), ωB97M-V is off by a mean of 0.31 Å³ (3.6%), which passes the limit of 6% that was set beforehand, as do its trends. It had no case like this one, so this counts as unchecked."], "doubts": ["Some of these results are doubtful; see the notes after them."], "vertical_ionisation_energy_eV": {"ωB97M-V": 8.13, "PBE0-D3(BJ)": 8.04, "r²SCAN-D4": 7.96, "B2GP-PLYP-D3(BJ)": 8.38}, "Hartree–Fock_orbitals_[binding_eV,kinetic_eV,electrons]": [[8.6, 35.9, 2, "moved to the ionisation energy"], [9.5, 41.9, 2], [10.5, 47.5, 2], [10.8, 53.8, 2], [11.2, 53.1, 2], [11.5, 52.7, 2], [13.0, 30.7, 2], [13.5, 34.0, 2], [14.8, 33.2, 4], [15.0, 36.1, 2], [15.1, 31.4, 2], [15.6, 35.4, 2], [15.7, 30.1, 2], [16.0, 30.8, 2], [16.9, 54.2, 2], [17.3, 50.7, 6], [17.7, 51.9, 2], [18.1, 48.8, 2], [20.0, 26.7, 2], [20.8, 36.3, 4], [21.6, 63.8, 2], [21.7, 55.4, 2], [22.1, 48.8, 2], [26.9, 39.0, 6], [32.6, 38.5, 2], [40.7, 77.2, 4], [60.5, 59.6, 6], [87.9, 37.2, 2], [306.8, 436.0, 18], [561.7, 794.4, 4]], "BEB_cross_section_Å²": {"10 eV": 0.449, "12 eV": 1.42, "15 eV": 3.47, "20 eV": 8.29, "30 eV": 16.4, "50 eV": 23.6, "70 eV": 25.6, "100 eV": 25.4, "200 eV": 20.8, "500 eV": 12.5, "1000 eV": 7.66}, "its_peak": {"eV": 81, "Å²": 25.8}, "BEB_rate_coefficient_for_Maxwellian_electrons_m³_per_s": {"kT = 2 eV": {"value": 7.6e-16, "with_the_methods'_highest_and_lowest_ionisation_energies": [7e-16, 8.1e-16]}, "kT = 3 eV": {"value": 5.3e-15, "with_the_methods'_highest_and_lowest_ionisation_energies": [5.1e-15, 5.5e-15]}, "kT = 5 eV": {"value": 3.2e-14, "with_the_methods'_highest_and_lowest_ionisation_energies": [3.1e-14, 3.3e-14]}, "kT = 10 eV": {"value": 1.7e-13, "with_the_methods'_highest_and_lowest_ionisation_energies": [1.7e-13, 1.7e-13]}}, "on_G₀W₀'s_levels": {"G₀W₀_levels_[binding_eV,kinetic_eV,electrons,make-up]": [[8.2, 42.9, 2, "62% C 2p, 21% Ru 4d"], [8.3, 54.8, 2, "54% Ru 4d, 32% C 2p"], [8.9, 55.7, 2, "61% Ru 4d, 23% C 2p"], [9.5, 54.6, 2, "56% Ru 4d, 24% C 2p"], [10.0, 42.7, 2, "61% C 2p, 29% Ru 4d"], [10.6, 42.8, 2, "54% C 2p, 33% Ru 4d"], [12.1, 30.8, 2, "49% C 2p, 41% H 1s"], [12.5, 34.6, 2, "70% C 2p"], [13.7, 34.9, 8, "72% C 2p"], [14.3, 36.0, 4, "64% C 2p, 24% H 1s"], [14.7, 29.9, 2, "68% C 2p, 23% H 1s"], [15.1, 53.6, 4, "64% O 2p, 29% C 2p"], [15.4, 50.2, 8, "42% O 2p, 33% C 2p"], [18.1, 27.1, 2, "53% C 2p, 28% H 1s"], [18.3, 62.6, 2, "37% O 2p, 23% C 2s"], [18.4, 47.8, 2, "33% C 2p, 25% C 2s"], [18.6, 41.8, 2, "41% C 2p, 25% C 2s"], [18.6, 52.5, 2, "26% C 2s, 25% C 2p"], [19.5, 35.4, 2, "37% C 2s, 34% H 1s"], [23.2, 39.9, 6, "56% C 2s, 22% C 2p"], [27.5, 39.2, 2, "62% C 2s, 25% C 2p"], [34.1, 78.3, 4, "57% O 2s"], [53.5, 60.0, 6, "97% Ru 4p", "DFT's"], [76.9, 37.4, 2, "93% Ru 4s", "DFT's"], [280.7, 435.5, 18, "99% C 1s", "DFT's"], [524.8, 793.7, 4, "100% O 1s", "DFT's"]], "BEB_cross_section_Å²": {"10 eV": 0.746, "12 eV": 2.2, "15 eV": 5.07, "20 eV": 11.4, "30 eV": 20.8, "50 eV": 28.6, "70 eV": 30.4, "100 eV": 29.8, "200 eV": 24.0, "500 eV": 14.3, "1000 eV": 8.73}, "its_peak": {"eV": 76, "Å²": 30.5}, "BEB_rate_coefficient_for_Maxwellian_electrons_m³_per_s": {"kT = 2 eV": 1.1e-15, "kT = 3 eV": 7.7e-15, "kT = 5 eV": 4.4e-14, "kT = 10 eV": 2.1e-13}, "agreement": "Its first level, at 8.17 eV, is within 1% of ωB97M-V's vertical ionisation energy without its spin–orbit shift. Its peak is 18% above that on Hartree–Fock's levels, and its rate at kT = 3 eV is 45% above theirs."}, "in_ωB97M-V": {"dipole_moment_D": 2.98, "mean_polarisability_Å³": 20.8}, "atoms_in_ωB97X-D3(BJ)_Å": "Ru 0.000 0.000 0.000; C 1.275 1.778 0.517; C 2.089 0.593 0.619; C 1.545 -0.229 1.634; C 0.387 0.436 2.174; C 0.248 1.678 1.496; H 1.446 2.620 -0.152; H 2.972 0.372 0.019; H 1.934 -1.195 1.954; H -0.241 0.076 2.987; H -0.541 2.409 1.667; C -1.889 2.150 -1.152; C -1.926 0.804 -0.431; H -2.906 2.558 -1.297; H -1.428 2.066 -2.150; H -1.313 2.907 -0.596; H -2.536 0.100 -1.019; H -2.440 0.908 0.540; C 0.228 -0.163 -1.841; O 0.380 -0.246 -2.975; C -0.832 -1.664 0.094; O -1.345 -2.687 0.175", "notes_on_the_results": {"doubts": ["In B2GP-PLYP-D3(BJ), RuCpEt(CO)2⁺ at the neutral's structure slid away from the electronic state that it started in."]}, "run_times": ["ωB97X-D3(BJ) relaxations of a neutral species, with its vibrations, and its single points in four functionals and with spin–orbit coupling, and its ions at that structure, its Hartree–Fock orbitals and its dipole in small fields, in PySCF (22 atoms): 1,595 s on 16 vCPUs (AMD EPYC).", "ωB97X-D3(BJ) single points of a neutral and its cation, with the neutral's Hartree–Fock orbitals and G0W0 levels, in PySCF (22 atoms): 717 s on 16 vCPUs (AMD EPYC)."]}